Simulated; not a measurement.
{"material": "amorphous Hf₄₃La₃₈Ta₁₉ oxide", "family": "amorphous high-κ oxides", "design": {"base": "Hf", "second": "Ta", "second_percent": 19, "third": "La", "third_percent": 38, "fourth": null, "fourth_percent": 0, "nitrogen": 0}, "nominal_atomic_percent": {"Hf": 14.8, "La": 13.08, "O": 65.58, "Ta": 6.54}, "method": "One cell of this glass, which learned potentials quenched from the melt and DFT then relaxed. One cell's values scatter about the glass's. Springs kept the hot anions from pairing. So fast a quench leaves more disorder than a real glass has, and the composition may really crystallise or unmix. VASP then calculated the cells in r²SCAN+rVV10 at one k-point, without spin. A cell counts as relaxed if no force is over 0.15 eV/Å. A learned potential proposes how the ions follow a strain or a field, and directions in which it slides are pinned. That can leave one cell's modulus a fifth too high. The moduli are Voigt's averages, an upper bound. Neighbours are counted within 1.32 times the cation's usual distance to its three nearest anions, and their means are over the cations. The mean bond length averages each kind of bond's median. The formation energy is from the elements' crystals and molecules, whose runs had their own cutoff and k-meshes, with no correction. The electrons' responses are plain r²SCAN's. The spectrum is of independent electrons on a finer mesh, with the empty bands raised by HSE06's shift. Tauc's line is fitted where α is 30,000 to 200,000 per cm, and no gap is given where it ends well below the cells' lowest transitions. The index is at 633 nm, from ε∞ in a finite field, with that spectrum's dispersion.", "check_against_measurements": {"summary": "Against measurements on dense films and bulk glasses of oxides and oxynitrides, this method's mean error, and its root-mean-square error in a change, were: density 1% low and 5% (45 cases); Young's modulus 18% low and 21% (29 cases); index 1% high and 3% (34 cases); dielectric constant κ 3% low and 37% (76 cases); Tauc gap 13% low and 23% (31 cases, and 1 with no value). Over amorphous materials of all sorts, they were 1% high and 2% for 50 bond lengths, and 1% high and 13% for 53 coordination numbers. No formation energy or thermal conductivity was compared.", "properties": {"density": {"bar": "met", "least_change_taken_as_resolved": "12%"}, "Young's modulus": {"bar": "missed, with an error in a change of 21% (23% among films), against a bar of 11% and 64% for predicting no change", "least_change_taken_as_resolved": "26%"}, "refractive index": {"bar": "missed, with an error in a change of 4.1% among films, against a bar of 3.5% and 19% for predicting no change", "least_change_taken_as_resolved": "7%"}, "dielectric constant κ": {"bar": "missed, with an error in a change of 37% (45% among films), against a bar of 15% and 90% for predicting no change", "least_change_taken_as_resolved": "57%"}, "Tauc gap": {"bar": "missed, with an error in a change of 23%, against a bar of 9% and 39% for predicting no change", "least_change_taken_as_resolved": "26%"}, "mean bond length": {"bar": "missed, with an error in a change of 2.7% among films, against a bar of 2% and 22% for predicting no change", "least_change_taken_as_resolved": "4%"}, "mean coordination number": {"bar": "missed, with an error in a change of 13% (15% among films), against a bar of 10% and 69% for predicting no change", "least_change_taken_as_resolved": "17%"}}}, "known_limit": "In the comparison with measurements, five of nine films with much La or Zr had a calculated κ of 1.6 to 1.8 times the measured one, though two of LaLuO₃ had a third too little. So a rise in κ that comes from adding either may not be real.", "atoms_in_the_cell": {"Hf": 15, "La": 14, "O": 66, "Ta": 6}, "density_g_per_cm3": 8.062, "youngs_modulus_gpa": 129.841, "mean_coordination": 6.686, "mean_bond_length_angstrom": 2.249, "formation_energy_ev_per_atom": -3.671, "static_dielectric_constant": 20.43, "refractive_index": 2.099, "tauc_gap_ev": 5.117, "bulk_modulus_gpa": 117.567, "shear_modulus_gpa": 49.334, "electronic_dielectric_constant": 4.269, "hse06_gap_between_levels_at_gamma_ev": 4.86, "failures": [], "structure_from_the_learned_potential": {"cubic_cell_side_angstrom": 11.186, "positions_angstrom": {"Hf": [[7.4, 8.779, 6.35], [2.153, 7.785, 4.224], [4.687, 3.416, 9.081], [1.498, 7.82, 7.377], [10.432, 7.475, 9.556], [10.347, 9.839, 0.643], [4.649, 0.787, 10.601], [6.896, 3.746, 5.732], [11.023, 6.818, 1.787], [8.323, 4.491, 2.007], [10.107, 10.819, 8.585], [2.255, 11.166, 2.561], [10.911, 4.368, 11.055], [2.587, 5.401, 2.171], [8.471, 8.676, 2.937]], "La": [[5.794, 6.296, 3.636], [8.17, 1.647, 11.086], [1.415, 1.355, 10.761], [7.23, 8.824, 9.935], [2.081, 0.825, 7.104], [6.788, 0.865, 7.545], [4.759, 6.404, 7.153], [8.056, 4.876, 9.016], [3.673, 3.2, 4.48], [10.076, 2.716, 6.789], [10.121, 6.123, 5.16], [7.447, 1.294, 3.588], [2.816, 7.999, 11.167], [10.759, 10.203, 4.745]], "O": [[0.572, 8.113, 5.543], [0.561, 5.781, 6.87], [6.201, 1.925, 9.712], [8.084, 2.032, 5.769], [9.903, 6.261, 11.138], [3.294, 4.702, 8.234], [8.515, 7.096, 8.785], [0.791, 0.35, 8.853], [3.943, 5.854, 0.714], [0.905, 10.759, 1.177], [7.469, 4.367, 3.868], [11.039, 8.831, 8.073], [5.675, 10.63, 9.226], [1.37, 3.675, 9.953], [3.476, 7.865, 8.75], [8.921, 8.445, 5.049], [10.74, 0.372, 6.628], [2.925, 7.129, 6.108], [1.64, 9.715, 3.783], [1.137, 6.633, 9.127], [1.3, 3.126, 7.112], [5.805, 4.889, 10.055], [6.737, 3.098, 1.379], [2.444, 9.697, 7.341], [5.764, 8.564, 7.77], [6.147, 3.609, 7.672], [1.159, 5.582, 0.7], [4.429, 4.161, 2.525], [10.376, 4.722, 2.028], [6.727, 5.662, 1.411], [5.117, 4.744, 5.401], [4.08, 9.063, 4.673], [6.419, 8.527, 2.908], [10.1, 0.36, 10.731], [6.6, 10.385, 5.518], [0.308, 8.27, 0.035], [8.242, 9.99, 7.767], [3.573, 1.669, 8.934], [5.395, 8.513, 0.224], [10.484, 8.743, 2.447], [10.476, 4.487, 8.909], [8.841, 3.835, 11.095], [5.505, 11.101, 3.206], [4.33, 2.991, 11.065], [9.529, 9.275, 9.99], [0.104, 2.66, 0.916], [8.521, 4.61, 6.655], [1.973, 7.491, 2.069], [8.815, 10.654, 3.459], [3.37, 10.286, 10.014], [3.198, 0.723, 4.48], [3.647, 9.619, 1.877], [6.61, 7.025, 5.759], [1.754, 3.683, 2.956], [8.283, 9.398, 1.036], [5.608, 2.066, 5.132], [3.292, 0.9, 1.02], [10.6, 3.617, 4.614], [9.155, 2.503, 2.475], [8.95, 6.645, 2.819], [4.475, 11.067, 6.882], [6.127, 0.018, 0.653], [0.669, 6.285, 3.64], [0.628, 1.177, 3.402], [8.899, 1.375, 8.591], [3.489, 6.266, 3.737]], "Ta": [[5.348, 4.408, 0.782], [1.3, 4.651, 8.274], [4.139, 9.636, 8.358], [5.485, 9.693, 1.688], [4.705, 10.728, 4.926], [11.105, 2.898, 2.934]]}}, "structure_relaxed_by_dft": {"cubic_cell_side_angstrom": 11.168, "positions_angstrom": {"Hf": [[7.396, 8.753, 6.361], [2.144, 7.777, 4.218], [4.689, 3.421, 9.073], [1.491, 7.803, 7.364], [10.405, 7.472, 9.537], [10.339, 9.827, 0.651], [4.66, 0.796, 10.588], [6.888, 3.743, 5.723], [11.002, 6.808, 1.784], [8.313, 4.484, 1.991], [10.101, 10.808, 8.573], [2.262, 11.14, 2.561], [10.899, 4.354, 11.028], [2.569, 5.394, 2.171], [8.459, 8.659, 2.94]], "La": [[5.781, 6.275, 3.629], [8.161, 1.629, 11.072], [1.428, 1.343, 10.745], [7.216, 8.847, 9.937], [2.082, 0.82, 7.094], [6.784, 0.859, 7.524], [4.759, 6.385, 7.156], [8.039, 4.865, 9.011], [3.629, 3.2, 4.494], [10.062, 2.711, 6.776], [10.084, 6.092, 5.144], [7.424, 1.303, 3.568], [2.812, 7.993, 11.158], [10.738, 10.181, 4.742]], "O": [[0.567, 8.096, 5.529], [0.543, 5.769, 6.851], [6.209, 1.942, 9.689], [8.071, 2.033, 5.745], [9.874, 6.241, 11.104], [3.295, 4.696, 8.213], [8.483, 7.101, 8.756], [0.812, 0.311, 8.852], [3.928, 5.847, 0.713], [0.924, 10.728, 1.165], [7.464, 4.366, 3.867], [11.014, 8.818, 8.051], [5.683, 10.619, 9.22], [1.384, 3.67, 9.939], [3.461, 7.848, 8.741], [8.905, 8.434, 5.039], [10.751, 0.377, 6.623], [2.923, 7.111, 6.099], [1.631, 9.694, 3.767], [1.126, 6.609, 9.109], [1.309, 3.125, 7.079], [5.782, 4.904, 10.042], [6.717, 3.089, 1.397], [2.438, 9.668, 7.321], [5.757, 8.56, 7.755], [6.144, 3.634, 7.662], [1.152, 5.575, 0.697], [4.406, 4.157, 2.522], [10.365, 4.707, 2.011], [6.717, 5.655, 1.414], [5.098, 4.732, 5.398], [4.055, 9.082, 4.677], [6.408, 8.506, 2.905], [10.094, 0.368, 10.71], [6.595, 10.357, 5.521], [0.292, 8.243, 0.037], [8.239, 9.992, 7.758], [3.577, 1.68, 8.922], [5.38, 8.504, 0.212], [10.467, 8.737, 2.45], [10.464, 4.451, 8.885], [8.82, 3.827, 11.082], [5.49, 11.087, 3.192], [4.334, 2.971, 11.054], [9.523, 9.271, 9.978], [0.102, 2.646, 0.905], [8.512, 4.609, 6.641], [1.952, 7.482, 2.068], [8.796, 10.642, 3.446], [3.368, 10.288, 10.001], [3.17, 0.73, 4.481], [3.638, 9.585, 1.882], [6.617, 6.998, 5.752], [1.746, 3.664, 2.956], [8.271, 9.393, 1.035], [5.585, 2.037, 5.147], [3.311, 0.888, 1.03], [10.56, 3.612, 4.595], [9.135, 2.491, 2.446], [8.944, 6.63, 2.808], [4.457, 11.058, 6.894], [6.147, 0.021, 0.645], [0.675, 6.256, 3.623], [0.605, 1.157, 3.383], [8.898, 1.39, 8.572], [3.487, 6.273, 3.718]], "Ta": [[5.333, 4.402, 0.79], [1.308, 4.644, 8.258], [4.131, 9.62, 8.349], [5.481, 9.684, 1.691], [4.706, 10.742, 4.937], [11.082, 2.884, 2.916]]}}, "run_times": ["melt and quench on the learned potential PET-MAD-S 1.6 (with VASP's single points, to correct its pressure), 6 runs (101 to 102 atoms): 8,276 to 13,265 s each on 4 vCPUs (AMD EPYC).", "r²SCAN+rVV10 relaxation in VASP, 6 runs (101 to 102 atoms): 315 to 1,825 s each on 16 vCPUs (AMD EPYC, Intel Xeon).", "r²SCAN response to a field in VASP, 4 runs (101 to 102 atoms): 1,364 to 3,046 s each on 16 vCPUs (AMD EPYC, Intel Xeon).", "r²SCAN+rVV10 force constants in VASP, 4 runs (101 to 102 atoms): 785 to 1,381 s each on 16 vCPUs (AMD EPYC, Intel Xeon).", "r²SCAN+rVV10 elastic constants in VASP, 6 runs (101 to 102 atoms): 1,279 to 4,128 s each on 16 vCPUs (AMD EPYC, Intel Xeon).", "HSE06 levels in VASP, 4 runs (101 to 102 atoms): 295 to 554 s each on 16 vCPUs (AMD EPYC, Intel Xeon).", "r²SCAN optical spectrum in VASP, 4 runs (101 to 102 atoms): 1,078 to 1,317 s each on 16 vCPUs (Intel Xeon).", "r²SCAN response to a field in VASP (again, by damped steps, as the Born charges had missed their sum rule) (101 atoms): 3,427 s on 16 vCPUs (AMD EPYC)."]}